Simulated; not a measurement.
{"formula": "EuPd2In7", "space_group": "I4/mmm", "property": "plasma frequency and Fermi velocity", "method": {"name": "r²SCAN", "program": "The DFT code and BoltzTraP2 26.3.1", "known_error": "In our tests on 28 metals, its plasma frequencies missed the measured ones by 13% in the median and were mostly too high, most of all in the magnets Fe and FeSn, at 1.7 and 2.6 times the measured."}, "notes": ["BoltzTraP2 interpolated the bands from 3780 irreducible k-points. The sums over the Fermi surface are at 300 K, without spin–orbit coupling. The plasma frequency is Drude's, unscreened. All electrons are taken to have one mean free path λ, which isn't calculated. Correlations that make electrons heavier are left out.", "These are the figures of the magnetic order that is given, and can change much with that order.", "The remaining notes are on the crystal's structure and ground state.", "r²SCAN puts Eu's filled 4f levels too high, which narrows the gap of a compound of divalent Eu or closes it, and its volume can be 5% too small.", "r²SCAN can choose the wrong magnetic order in a metal."], "values": {"plasma_frequency_eV": 4.23, "rms_fermi_velocity_1e5_m_per_s": 7.0, "resistivity_times_mean_free_path_1e-16_ohm_m2": 20.4, "lowest_plasma_frequency_eV": 3.58, "highest_plasma_frequency_eV": 4.52, "resistivity_times_mean_free_path_along_best_axis_1e-16_ohm_m2": 18.4, "resistivity_times_mean_free_path_along_worst_axis_1e-16_ohm_m2": 25.7}, "structure": {"cell": {"a": 4.632, "c": 21.783}, "sites": [["Eu", "2a", 0, 0, 0], ["Pd", "4e", 0, 0, 0.1742], ["In", "2b", 0, 0, 0.5], ["In", "4d", 0, 0.5, 0.25], ["In", "8g", 0, 0.5, 0.1073]], "relaxed_in": "r²SCAN", "starting_structure": "a calculated one, made by putting other elements into a structure from the Materials Project or the Crystallography Open Database and relaxing it with the learned potential PET-OMat"}, "ground_state": {"method": "r²SCAN", "program": "dft", "energy_above_hull_meV_per_atom": 7, "magnetic_order": "antiferromagnetic"}, "notes_on_the_results": {"notes": ["The plasma frequency is 4.52 eV in the ab plane and 3.58 along c, with a root mean square of 4.23. On their own k-mesh, these sums have 0.33 states per eV and atom at the Fermi level.", "The resistivity times λ is 18.4 × 10⁻¹⁶ Ω m² in the ab plane and 25.7 along c, with a harmonic mean of 20.4."]}, "run_times": {"this_property": ["r²SCAN single point with band energies, 23 runs (20 atoms, 256 k-points, spin-polarised): from 1.9 min (bands at 42 k-points) to 32 min (bands at 320 k-points) on 16 vCPUs, summing to 5.3 h.", "BoltzTraP2, band interpolation and Boltzmann transport, 5 runs (20 atoms): from 9 s (28 bands, 42 irreducible k-points) to 23 s (30 bands, 572 irreducible k-points) on 4 vCPUs (AMD EPYC), summing to 74 s.", "BoltzTraP2, band interpolation and Boltzmann transport (20 atoms, 30 bands, 3,780 irreducible k-points): 88 s on 32 vCPUs (AMD EPYC).", "Together these used 86 vCPU-hours."]}}